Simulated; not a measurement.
{"formula": "BaBi2F8", "space_group": "C2/m", "property": "surface energy and band edges", "of": {"face": "(1 0 0)", "termination": "2 F, with F at 0.48 Å beneath it as cut"}, "method": {"name": "r²SCAN on a slab, with HSE06 for the band edges that are marked so", "program": "dft", "known_error": "In our tests on ten faces, ionisation energies were on average 0.4 eV off in HSE06 and 0.8 in r²SCAN, and up to 1.1 and 1.7 too low (MgO), and seven faces' affinities 0.3 and 0.4 eV off on average, and up to 0.9 and 1.2; the surface energy is untested."}, "notes": ["The band edges are the crystal's own, and leave out the face's states in the gap.", "The cut breaks 8.5 Bi–F (2.37 Å) and 4.2 Ba–F (2.73 Å) bonds per nm², for the two new faces together.", "The slab is bare and stoichiometric. A learned potential (PET-OMat) chose its cut and starting positions, from which r²SCAN relaxed it, with its middle held. A reconstruction may have been missed.", "The remaining notes are on the crystal's structure and ground state.", "Without spin–orbit coupling, the gap in r²SCAN of a compound of Pb, Bi or Po can be far wider than the real one, as it is in PbTe and Bi₂Te₃.", "With spin–orbit coupling a gap in r²SCAN is usually too narrow, so it needn't be nearer the real one than the gap without."], "structure": {"cell": {"a": 7.189, "b": 10.806, "c": 4.374, "beta": 100.86}, "sites": [["Ba", "2a", 0, 0, 0], ["Bi", "4h", 0, 0.3235, 0.5], ["F", "4g", 0, 0.2511, 0], ["F", "4i", 0.3826, 0, 0.2082], ["F", "8j", 0.1857, 0.1365, 0.5649]], "relaxed_in": "r²SCAN", "starting_structure": "a calculated one, made by putting other elements into a structure from the Materials Project or the Crystallography Open Database and relaxing it with the learned potential PET-OMat", "slab": {"atoms": 55, "thickness_A": 17.7, "surface_cell": {"a": 4.37, "b": 10.81, "gamma": 90.0}}}, "values": {"surface_energy_J_per_m2": 0.43, "ionisation_energy_eV": 7.53, "electron_affinity_eV": 2.66, "ionisation_energy_hse06_eV": 8.14, "electron_affinity_hse06_eV": 2.41, "gap_at_face_eV": 4.77, "filled_surface_states_above_valence_top_eV": 0.11, "tensile_surface_stress_averaged_over_directions_N_per_m": 0.9, "outer_atoms_move_out_from_slab_middle_A": {"F": -0.13}}, "ground_state": {"method": "r²SCAN", "program": "dft", "energy_above_hull_meV_per_atom": 4, "magnetic_order": "none"}, "notes_on_the_results": {"notes": ["The values leave out spin–orbit coupling, which takes the crystal's gap from 4.87 to 4.12 eV, and can move both band edges."]}, "run_times": {"this_property": ["The learned potential PET-OMat, first guess at the structure, which DFT may not use (11 atoms): 10 s on 4 vCPUs (AMD EPYC).", "The learned potential PET-OMat, screening and relaxations of candidate slabs, 3 runs (at most 128 atoms): from 1.7 min (1 face) to 8.2 min (14 faces) on 16 vCPUs, summing to 12 min.", "r²SCAN relaxation in a fixed cell, 8 runs (cell with vacuum): from 14 s (22 atoms, 12 k-points, 6 steps) to 70 s (110 atoms, 6 k-points, 6 steps) on 16 vCPUs (AMD EPYC), summing to 4.3 min.", "r²SCAN single point, 7 runs: from 9 s (11 atoms, 70 k-points) to 35 s (33 atoms, 10 k-points, cell with vacuum) on 4 vCPUs (AMD EPYC), summing to 2.0 min.", "r²SCAN single point, 10 runs: from 8 s (22 atoms, 48 k-points) to 83 s (110 atoms, 8 k-points, cell with vacuum) on 16 vCPUs (AMD EPYC), summing to 4.2 min.", "r²SCAN single point with band energies, 4 runs (cell with vacuum): from 35 s (33 atoms, 20 k-points, bands at 35 k-points) to 2.8 min (110 atoms, 8 k-points, bands at 17 k-points) on 16 vCPUs (AMD EPYC), summing to 5.0 min.", "r²SCAN single point with band energies, 2 runs (11 atoms, bands at 1 k-point): 5 s (45 k-points) and 6 s (36 k-points) on 4 vCPUs (AMD EPYC).", "HSE06 single point with band energies (11 atoms, 36 k-points, bands at 5 k-points): 15 s on 16 vCPUs (AMD EPYC).", "HSE06 single point, 4 runs (cell with vacuum): from 20 s (22 atoms, 6 k-points) to 45 s (66 atoms, 2 k-points) on 16 vCPUs (AMD EPYC), summing to 2.3 min.", "Together these used 7.6 vCPU-hours.", "These runs were for 4 cuts of its faces together."]}}